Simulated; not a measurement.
{"formula": "TaGa", "space_group": "Cmcm", "property": "Bader charges", "method": {"name": "r²SCAN, with Bader's analysis of the density", "program": "our DFT code", "known_error": "In our tests on over 100 crystals, our DFT code's and VASP's mean charges of an element differed by 0.01 e in the median, and by about 0.3 e at most, in perchlorates, where our DFT code's match a calculation with all the electrons."}, "notes": ["A Bader charge is not an oxidation state: in a salt it's usually smaller, and in an alloy it also counts how the atoms share the space.", "Our own script averages the atoms' charges, and gives any maximum of the density on a bond between two like atoms of a non-metal or metalloid to those atoms.", "Electrons between the atoms, as in an electride, count as an atom's unless the density has a maximum there.", "The values leave out spin–orbit coupling."], "values": {"mean_charges_e": {"Ta": 0.85, "Ga": -0.85}, "mean_basin_volumes_Å3": {"Ta": 16.2, "Ga": 16.1}}, "structure": {"cell": {"a": 3.502, "b": 9.892, "c": 3.735}, "sites": [["Ta", "4c", 0, 0.1579, 0.25], ["Ga", "4c", 0, 0.4223, 0.25]], "relaxed_in": "r²SCAN", "starting_structure": "a calculated one from the Alexandria database"}, "ground_state": {"method": "r²SCAN", "program": "our DFT code", "energy_above_hull_meV_per_atom": 52, "magnetic_order": "none"}, "run_times": {"this_property": ["Our DFT code, r²SCAN single point with Bader charges (4 atoms, 3,234 k-points): 37 s on 4 vCPUs (AMD EPYC)."]}}